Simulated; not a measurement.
{"formula": "LaS", "space_group": "Fm-3m", "property": "the optical frequencies, with the atoms that move in each", "method": {"name": "lattice dynamics at Γ, starting from the crystal as relaxed in LAK", "program": "VASP 6.6.1", "run_in": "LAK", "as_run": ["VASP calculated the vibrations at Γ from displacements in LAK, for the relaxed crystal."], "in_general": "The harmonic frequencies at the zone centre of the primitive cell are calculated in the ground state's own method and magnetic order, for a metal or an insulator. They leave out the longitudinal shift, anharmonicity and the rest of the zone, so they can't show that a crystal is stable. Against 15 or more crystals' measurements, r²SCAN's and HSE06's highest frequency was typically 2 or 3% off, more if soft. Our DFT code gives the force constants, or VASP the forces on displaced atoms, from which our own scripts take them. The scripts impose the crystal's symmetry and the acoustic sum rule, and find the modes."}, "notes": ["VASP calculated the vibrations at Γ from displacements in LAK, for the relaxed crystal."], "structure": {"cell": {"a": 5.968}, "sites": [["La", "4a", 0, 0, 0], ["S", "4b", 0.5, 0.5, 0.5]], "relaxed_in": "LAK", "starting_structure": "a measured one from the Crystallography Open Database"}, "values": {"lowest_optical_vibration_at_Γ_in_cm⁻¹": 242, "highest_vibration_at_Γ_without_the_longitudinal_shift_in_cm⁻¹": 242}, "notes_on_the_results": {"notes": ["Optical vibrations at Γ in cm⁻¹: 242 (×3). Its kinetic energy is 81% S and 19% La.", "Each element's frequency in cm⁻¹, if one of its atoms moved in every primitive cell, all in step, with the other atoms held, as a root mean square over sites and directions: La 105 and S 218. The root mean square of all the frequencies at Γ, with the three acoustic ones as zero, is 171 cm⁻¹."]}, "run_times": {"this_calculation": ["VASP, LAK forces in one displaced cell for Γ phonons, 2 runs (2 atoms, 16×16×16 k-mesh): 71 to 85 s each on 16 vCPUs."]}}